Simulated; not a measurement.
{"formula": "HfPt2Zn", "space_group": "Fm-3m", "property": "Bader charges", "method": {"name": "r²SCAN, with Bader's analysis of the density", "program": "our DFT code", "known_error": "In our tests on over 100 crystals, our DFT code's and VASP's mean charges of an element differed by 0.01 e in the median, and by about 0.3 e at most, in perchlorates, where our DFT code's match a calculation with all the electrons."}, "notes": ["A Bader charge is not an oxidation state: in a salt it's usually smaller, and in an alloy it also counts how the atoms share the space.", "Our own script averages the atoms' charges, and gives any maximum of the density on a bond between two like atoms of a non-metal or metalloid to those atoms.", "Electrons between the atoms, as in an electride, count as an atom's unless the density has a maximum there.", "The values leave out spin–orbit coupling."], "structure": {"cell": {"a": 6.389}, "sites": [["Hf", "4a", 0, 0, 0], ["Pt", "8c", 0.25, 0.25, 0.25], ["Zn", "4b", 0.5, 0.5, 0.5]], "relaxed_in": "r²SCAN", "starting_structure": "a calculated one from the Materials Project"}, "values": {"mean_charges_e": {"Hf": 1.94, "Pt": -1.22, "Zn": 0.5}, "mean_basin_volumes_Å3": {"Hf": 11.9, "Pt": 20.9, "Zn": 11.5}}, "ground_state": {"method": "r²SCAN", "program": "our DFT code", "energy_above_hull_meV_per_atom": 67, "magnetic_order": "none"}, "notes_on_the_results": {"notes": ["The remaining notes are on the crystal's structure and ground state.", "The crystal lies 67 meV per atom above another structure of this formula, one from OQMD in space group Pmmn."]}, "run_times": {"this_property": ["Our DFT code, r²SCAN single point with Bader charges (4 atoms, 15×15×15 k-mesh): 12 s on 4 vCPUs (Intel Xeon)."]}}